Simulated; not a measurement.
{"formula": "NaPu2Br6", "space_group": "R3", "property": "relaxed structure and formation energy", "method": {"name": "r²SCAN+U (U = 1 eV on Pu)", "program": "dft", "known_error": "On 18 oxides and halides of Np and Pu in our tests, each left out of the fit of its elements' energies, it missed measured formation enthalpies by 0.04 eV per atom on average, but, partly against estimated enthalpies, it put some halides 0.05 to 0.27 too low. Its competing phases and elements may have used any of our builds. Put on one zero, their energies agreed within 0.13 meV per atom in nine of ten, but about one magnetic run in fifty ended in another state."}, "notes": ["A learned potential took the relaxation's first steps, and DFT finished it. No distortion of lower symmetry was looked for, except any that an order of spins or orbitals brings, so the crystal may be unstable against one.", "The values with spin–orbit coupling rest on a further run, with no atom moved and the spins started along c. All the others leave it out.", "The hull is built from a list of measured and predicted phases of these elements, in the same method. Most of those were relaxed by a learned potential and then loosely by DFT, which in a few left the potential's cell as it was.", "The energies of the metals with a U, and of O₂, F₂ and Cl₂, each have a shift that is fitted to measured formation enthalpies.", "The density takes Pu's mass number as 244.", "A label such as Pu1 counts that element's sites, in the structure's order.", "The formation energy is relative to bcc Na, Pu's fitted energy and solid Br₂.", "Our list of phases has no other structure of this formula, so none was compared.", "In our tests, r²SCAN+U put plutonium's dihalides, Pu₂Cl₅ and Pu₂Br₅ 40 to 110 meV per atom below mixtures of the metal and the trihalide. That is doubtful, since a study of the phase diagram of Pu and PuCl₃ found no lower chloride (Los Alamos report LADC-5728).", "The moments on plutonium are the spins alone, without the orbital moment, which opposes the spin and is usually as large or larger. The real moments on plutonium, and their order, may be quite different, or they may vanish. With five 5f electrons plutonium's real moment is about 1 μB at most, and with six it is zero, so a larger spin here doesn't mean a larger real moment.", "Plutonium has no stable isotope, so this crystal is radioactive.", "The formation energy isn't corrected for spin–orbit coupling.", "In our tests on NpO₂ and PuO₂, the gap in r²SCAN+U was 0.9 to 1.4 eV too narrow (against the measured gaps in McCleskey et al., J. Appl. Phys. 113, 013515, 2013).", "r²SCAN+U can choose the wrong magnetic order, or give one to a crystal that really has none."], "caution": "Some of these results are doubtful; see the notes after them.", "values": {"formation_energy_eV_per_atom": -1.924, "energy_above_hull_meV_per_atom": 20, "band_gap_eV": 0.29, "gap_is_direct": true, "least_direct_gap_eV": 0.29, "density_g_per_cm3": 5.02, "volume_Å3_per_atom": 36.37, "magnetic_order": "ferromagnetic", "kind_of_order_is_decided_in_this_method": true, "net_moment_μB_per_formula_unit": 11.0, "band_gap_with_spin_orbit_eV": 0.21, "dimensions_of_bonding": 3, "is_polar": true, "nearest_neighbours_Å": {"Na–Br": 2.94, "Pu–Br": 2.95}, "neighbours": {"Na": "6 Br (3 at 2.94 and 3 at 3.03 Å) [NaBr₆ octahedron, angles 84 to 98°]", "Pu1": "6 Br (3 at 2.95 and 3 at 2.96 Å) [PuBr₆ octahedron, angles 83 to 98°]", "Pu2": "6 Br at 2.97 Å [PuBr₆ octahedron, angles 82 to 97°]", "Br1": "2 Pu at 2.95 and 2.97 Å and 1 Na at 3.03 Å", "Br2": "1 Na at 2.94 Å and 2 Pu at 2.96 and 2.97 Å"}, "shortest_distances_of_other_pairs_Å": {"Pu–Pu": 3.84}, "lowest_mixture_of_other_formulas": [{"formula": "Pu2Br5", "space_group": "P2_1/m", "share_of_atoms": 0.778, "formation_energy_eV_per_atom": -1.983, "structure_is_by_analogy": true}, {"formula": "NaBr", "space_group": "Fm-3m", "share_of_atoms": 0.222, "formation_energy_eV_per_atom": -1.807, "structure_is_from": "the Materials Project"}], "energy_above_that_mixture_meV_per_atom": 20}, "structure": {"cell": {"a": 7.465, "c": 20.352}, "sites": [["Na", "3a", 0, 0, 0], ["Pu", "3a", 0, 0, 0.31], ["Pu", "3a", 0, 0, 0.4988], ["Br", "9b", 0.0199, 0.3532, 0.5721], ["Br", "9b", 0.0349, 0.6746, 0.0705]], "relaxed_in": "r²SCAN+U (U = 1 eV on Pu)", "before_relaxation": {"source": "a calculated one from the Alexandria database", "space_group": "R3", "cell": {"a": 7.505, "c": 20.497}, "sites": [["Na", "3a", 0, 0, 0], ["Pu", "3a", 0, 0, 0.3123], ["Pu", "3a", 0, 0, 0.5005], ["Br", "9b", 0.0117, 0.3432, 0.5746], ["Br", "9b", 0.0414, 0.6776, 0.0727]]}}, "notes_on_the_results": {"notes": ["Through its 6 Br, Na shares edges with 3 Pu, and corners with 6 Pu. Through its 6 Br, Pu1 shares a face with 1 Pu, edges with 3 Na, and corners with 3 Pu (Pu–Br–Pu 124°). Through its 6 Br, Pu2 shares a face with 1 Pu, and corners with 6 Na and 3 Pu (Pu–Br–Pu 124°).", "An order of the f orbitals strains the crystal by up to 1.0% and shifts atoms by up to 0.03 Å, which is averaged out in the structure that is given.", "Occupations of the f shells' natural orbitals, out of 1 for each spin, with U = 1 eV on Pu: Pu1, majority 1.00 × 3, 0.99 × 2, 0.47, 0.04 and minority 0.02 × 3, 0.01 × 3, 0.00; Pu2, majority 1.00 × 4, 0.99, 0.52, 0.03 and minority 0.02 × 3, 0.01 × 3, 0.00. These 5f orbitals are found without spin–orbit coupling, which would mix them, so the real states are combinations of them.", "The electrons with a U may settle in several states, and this is the lowest that a search found in this cell. The orbitals with a U have less symmetry than the starting structure, and the atoms were free to follow.", "The band gap is direct, at the zone-boundary point k = (0, 0, 1.5). Both edges of the gap belong to the majority spin. Here k is in the reciprocal axes of the conventional cell.", "Spin–orbit coupling changes the gap by at most a third, and on average narrows the direct gaps by under a third of the least one, so the bands are taken not to be inverted by it."]}, "run_times": {"relaxation_and_ground_state": ["The learned potential PET-OMat, first guess at the structure, which DFT may not use (9 atoms): 7 s on 4 vCPUs (Intel Xeon).", "r²SCAN+U single point, 15 runs (9 atoms, spin-polarised): from 75 s (3×3×3 k-mesh, light settings) to 20 min (48 k-points, light settings) on 4 vCPUs (Intel Xeon), summing to 1.7 h.", "r²SCAN+U single point, 18 runs (spin-polarised): from 16 s (18 atoms, 24 k-points, light settings) to 76 min (36 atoms, 16 k-points, light settings) on 16 vCPUs, summing to 4.2 h.", "r²SCAN+U single point, 2 runs (36 atoms, spin-polarised): 3.3 h (96 k-points) and 3.9 h (90 k-points) on 32 vCPUs (Intel Xeon).", "r²SCAN+U search for the lowest filling of the orbitals, 3 runs (9 atoms, spin-polarised, light settings): from 3.7 min (8 k-points) to 8.9 min (2×2×2 k-mesh) on 4 vCPUs (Intel Xeon), summing to 19 min.", "r²SCAN+U relaxation, with its SCF unconverged, 8 runs (spin-polarised): from 2.6 min (9 atoms, 60 k-points) to 37 min (36 atoms, 36 k-points) on 16 vCPUs, summing to 2.2 h.", "r²SCAN+U relaxation, with its SCF unconverged, 2 runs (36 atoms, 96 k-points, spin-polarised): 44 min to 1.7 h each on 32 vCPUs (Intel Xeon).", "r²SCAN+U relaxation, 6 runs (9 atoms, spin-polarised): from 3.8 min (60 k-points, 2 steps) to 32 min (60 k-points, 13 steps) on 16 vCPUs, summing to 87 min.", "r²SCAN+U relaxation, 3 runs (spin-polarised): from 22 min (9 atoms, 384 k-points, 2 steps) to 2.6 h (36 atoms, 36 k-points, 9 steps) on 32 vCPUs, summing to 3.7 h.", "r²SCAN+U single point, with its SCF unconverged, 2 runs (18 atoms, 24 k-points, spin-polarised, light settings): 7.6 to 26 min each on 16 vCPUs (Intel Xeon).", "r²SCAN+U single point, with its SCF unconverged (36 atoms, 96 k-points, spin-polarised): 57 min on 32 vCPUs (Intel Xeon).", "r²SCAN+U relaxation, unfinished (36 atoms, 36 k-points, spin-polarised): 5.0 h on 32 vCPUs (Intel Xeon).", "r²SCAN+U relaxation, out of memory (36 atoms, 96 k-points, spin-polarised): 15 s on 32 vCPUs (Intel Xeon).", "r²SCAN+U single point with band energies, 4 runs (9 atoms, spin-polarised): from 75 s (48 k-points, bands at 20 k-points) to 11 min (384 k-points, bands at 246 k-points) on 16 vCPUs, summing to 27 min.", "r²SCAN+U+SOC single point with band energies, 2 runs (9 atoms, 48 k-points): 6.0 min (with a search for the band edges over many further k-points) and 7.2 min (bands at 20 k-points) on 16 vCPUs.", "Together these used 771 vCPU-hours."]}}